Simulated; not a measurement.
{"formula": "RhPtZn6", "space_group": "Pmm2", "property": "optical response and colour of a metal", "method": {"name": "r²SCAN", "program": "dft", "known_error": "In our tests on 21 metals, its reflectance near 633 nm missed the measured one by 4 percentage points in the median, but by 19 to 28 in copper, TiN and AuAl₂, and in an earlier test by 38 in VN."}, "notes": ["The spectrum is that of independent particles, without local fields or spin–orbit coupling. The free electrons' damping isn't calculated, but taken as 0.1 eV. The transitions between bands are smeared by 0.1 eV, and their lifetimes, which would smooth peaks and dips, are left out.", "A reflectance is a flat surface's at normal incidence, and the colour is that of its mirror reflection in daylight. They and ε are means over polarisations. The film is free-standing and has that mean ε, and the sunlight is AM1.5G. The sphere is far smaller than the wavelength, and a value for a range is a mean over photon energy.", "The lowest plasmon is taken as the first energy at which ε₁ rises through zero with an ε₂ under 2, or under 5 if that zero is sharp. The strongest peak of energy loss can lie far higher. Over 8 eV ε₁ often grazes zero, so the plasmon can be many eV wide, and another zero could have counted. Its energy hasn't been tested against measurement."], "structure": {"cell": {"a": 4.31, "b": 5.291, "c": 4.827}, "sites": [["Rh", "1a", 0, 0, 0], ["Pt", "1d", 0.5, 0.5, 0.3359], ["Zn", "1b", 0, 0.5, 0.0219], ["Zn", "1c", 0.5, 0, 0.3044], ["Zn", "2g", 0, 0.2419, 0.5101], ["Zn", "2h", 0.5, 0.2513, 0.8292]], "relaxed_in": "r²SCAN", "starting_structure": "a calculated one from the Open Quantum Materials Database"}, "values": {"unscreened_plasma_energy_of_free_electrons_eV": 5.93, "least_unscreened_plasma_energy_over_polarisations_eV": 4.33, "polarisation_of_plasmon_and_onset": "along a", "lowest_plasmon_eV": 14.53, "interband_onset_eV": null, "reflectance_percent": {"450 nm": 49, "550 nm": 58, "633 nm": 63, "650 nm": 65}, "permittivity_at_633_nm": {"ε1": -8.4, "ε2": 16}, "interband_ε2": {"0.5 eV": 70, "0.75 eV": 38, "1 eV": 28, "1.25 eV": 24, "1.5 eV": 23, "2 eV": 15, "3 eV": 11, "5 eV": 7.9}, "plasmonic_quality_−ε1/ε2_at_633_nm": 0.52, "colour_CIELAB": {"L*": 81, "a*": 0, "b*": 8, "C*": 8}, "sunlight_absorbed_by_an_opaque_piece_percent": 35, "daylight_through_a_10_nm_film_percent": 28, "width_of_hyperbolic_range_eV": 0.0, "absorption_of_a_small_sphere_in_water_um2_per_um3": {"400 to 700 nm": 20, "700 to 1350 nm": 4.3}, "mean_interband_ε2_from_800_to_2500_nm": 32}, "ground_state": {"method": "r²SCAN", "program": "dft", "energy_above_hull_meV_per_atom": 24, "magnetic_order": "none"}, "notes_on_the_results": {"notes": ["The free electrons' plasma energy is 5.93 eV (7.5 along a, 4.3 along b and 5.6 along c). The plasmon is given for light polarised along a, where the crystal conducts best. With the transitions between bands, the lowest plasmon lies at 14.53 eV, where that polarisation's ε₁ rises through zero and ε₂, with the free electrons' part, is 1.4.", "For light polarised along a, the ε₂ of the transitions between bands is already over 1 at 0.3 eV, the lowest energy that is looked at, so no onset is given. A clear window, in which it stays under 1 just above the plasmon, is looked for only where the plasmon lies under 5 eV.", "At 633 nm, by axis, ε is −9.8 + 10i along a, −13 + 22i along b and −2.4 + 16i along c. Depending on the polarisation, it reflects 68% along a, 68% along b and 53% along c, a contrast of 15 points.", "The absorption of a small sphere of it in water has no strong, clear peak between 0.5 and 5 eV, but rises to 67 μm² per μm³ by 5 eV. The sphere's plasmon needs ε₁ near −3.5 and a small ε₂.", "From 2.79 eV to 3.17 eV, ε₁ is negative for one polarisation and positive for another, and that is the widest of several such stretches. But to count as hyperbolic it has to be larger in size than ε₂ in both, and no such range is 0.05 eV wide. Within that stretch it comes nearest at 2.96 eV, where ε is −1.1 + 9.8i along a, −1.9 + 9.5i along b and 1.6 + 15i along c."]}, "run_times": {"this_property": ["r²SCAN single point with independent-particle optics (8 atoms, 560 k-points, 280-point k-mesh for the optics, 101 bands, k·p interpolation between the k-points): 97 s on 4 vCPUs (AMD EPYC)."]}}